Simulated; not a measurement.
{"formula": "C16H14IN3O2", "space_group": "P1", "property": "orbital make-up of the electronic states", "method": {"name": "r²SCAN+rVV10, with Löwdin's projections of the states", "program": "our DFT code", "known_error": "In our tests on 61 crystals, our DFT code and VASP agreed within 0.05 eV on a centre and 1 point on a share nine times in ten, but another choice of orbitals often changes a share by 10 to 60% of itself, and typically moves a centre by 0.1 eV, or by 0.3 for an early metal's d and 0.7 for a metal's p."}, "notes": ["Our DFT code projects the states on free atoms' orbitals, made orthogonal by Löwdin's method, and our own script averages over energy, so counts and shares are approximate.", "A shell's centre is the mean energy of the middle 80% of its filled states, over all its element's atoms, and its marks are the means around their 10% and 90% points. Its count includes its share of the bonds, so a formally empty shell has one too.", "Energies are from the valence-band top, and states are counted down to −12 eV. A shell may have gaps between its marks, so its centre is a mean and needn't be a level. Weight in a distant band can pull a mark far out, and the centre too.", "The shares of the highest filled and the lowest empty state are means over any states that are degenerate with them. Those within 0.3 eV can differ, since a flatter band nearby can outweigh that state.", "The rest of the states lies in shells that aren't named, such as most elements' outer s, or in no orbital, as between the atoms.", "These states are calculated without spin–orbit coupling, which would split I 5p.", "The remaining notes are on the crystal's structure and ground state.", "In a crystal of molecules, the gap in r²SCAN+rVV10 was typically 35 to 45% narrower than by G₀W₀ in our tests."], "caution": "Some of these results are doubtful; see the notes after them.", "values": {"filled_shells": {"C 2p": {"electrons_per_atom": 2.8, "centre_eV": -5.38, "lower_mark_eV": -9.7, "upper_mark_eV": -1.4}, "H 1s": {"electrons_per_atom": 0.7, "centre_eV": -6.04, "lower_mark_eV": -9.8, "upper_mark_eV": -3.4}, "O 2p": {"electrons_per_atom": 4.1, "centre_eV": -4.97, "lower_mark_eV": -8.5, "upper_mark_eV": -1.5}, "N 2p": {"electrons_per_atom": 3.1, "centre_eV": -4.91, "lower_mark_eV": -10.7, "upper_mark_eV": -1.5}, "I 5p": {"electrons_per_atom": 5.0, "centre_eV": -2.09, "lower_mark_eV": -4.6, "upper_mark_eV": -0.7}}, "shares_within_0.3_eV_of_the_valence_band_top_percent": {"C 2p": 57, "I 5p": 18, "O 2p": 15, "N 2p": 8, "H 1s": 2, "the rest": 1}, "shares_within_0.3_eV_of_the_conduction_band_bottom_percent": {"C 2p": 70, "N 2p": 17, "I 5p": 3, "H 1s": 1, "O 2p": 1, "the rest": 8}, "shares_of_the_highest_filled_state_percent": {"C 2p": 52, "I 5p": 27, "O 2p": 14, "N 2p": 5, "H 1s": 2, "the rest": 1}, "shares_of_the_lowest_empty_state_percent": {"C 2p": 68, "N 2p": 20, "I 5p": 2, "H 1s": 1, "the rest": 8}}, "structure": {"cell": {"a": 3.988, "b": 7.234, "c": 12.838, "alpha": 95.1, "beta": 87.85, "gamma": 91.78}, "sites": [["C", "1a", 0, 0, 0], ["C", "1a", -0.0087, 0.0491, 0.8167], ["C", "1a", 0.1702, 0.1725, 0.018], ["C", "1a", 0.1596, 0.2192, 0.8348], ["C", "1a", 0.2501, 0.28, 0.9357], ["C", "1a", 0.3646, 0.1573, 0.2011], ["C", "1a", 0.4045, 0.2969, 0.2805], ["C", "1a", 0.4291, 0.4437, 0.4596], ["C", "1a", 0.5071, 0.2935, 0.3878], ["C", "1a", 0.5176, 0.4458, 0.5629], ["C", "1a", 0.6762, 0.1435, 0.4229], ["C", "1a", 0.6844, 0.2987, 0.5976], ["C", "1a", 0.7294, 0.7377, 0.0695], ["C", "1a", 0.7634, 0.1475, 0.5273], ["C", "1a", 0.9174, 0.8478, 0.3828], ["C", "1a", 0.9139, 0.9389, 0.8981], ["H", "1a", 0.1648, 0.8929, 0.4109], ["H", "1a", 0.2226, 0.3043, 0.7714], ["H", "1a", 0.2919, 0.5557, 0.4325], ["H", "1a", 0.385, 0.411, 0.952], ["H", "1a", 0.4054, 0.0111, 0.1963], ["H", "1a", 0.4917, 0.7639, 0.0346], ["H", "1a", 0.6822, 0.6914, 0.1469], ["H", "1a", 0.7534, 0.3002, 0.6784], ["H", "1a", 0.774, 0.7821, 0.4446], ["H", "1a", 0.7807, 0.8074, 0.8823], ["H", "1a", 0.8664, 0.6309, 0.0213], ["H", "1a", 0.8966, 0.0337, 0.5543], ["H", "1a", 0.9464, 0.7494, 0.3142], ["H", "1a", 0.9144, 0.0004, 0.7386], ["O", "1a", 0.7432, 1.0009, 0.3504], ["O", "1a", 0.9281, 0.9053, 0.0843], ["N", "1a", 0.2202, 0.4279, 0.1482], ["N", "1a", 0.2502, 0.2432, 0.1206], ["N", "1a", 0.3118, 0.4591, 0.2439], ["I", "1a", 0.3746, 0.6712, 0.6682]], "relaxed_in": "r²SCAN+rVV10", "starting_structure": "a measured one from the Crystallography Open Database"}, "ground_state": {"method": "r²SCAN+rVV10", "program": "our DFT code", "energy_above_hull_meV_per_atom": 306, "magnetic_order": "none"}, "notes_on_the_results": {"notes": ["What a shell has below the lowest energy that is counted, as in the 2s bands of N, O and F, is left out, so its count can be short. That limit may run through a band here, so the marks and centres of N 2p may depend on it.", "The remaining notes are on the crystal's structure and ground state.", "Its volume ends 6% smaller than in the measured structure from which it began. The calculation leaves out thermal and zero-point expansion."]}, "run_times": {"this_property": ["Our DFT code, r²SCAN+rVV10 single point with density of states (36 atoms, 84 k-points, 560-point k-mesh for the density of states): 2.1 min on 16 vCPUs (AMD EPYC)."]}}